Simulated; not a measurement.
{"material": "amorphous SiO₂/largely crystalline HfO₂ with an oxide layer of 75% Ta and 25% P", "family": "dipole layers between amorphous silica and largely crystalline hafnia", "design": {"dopant": "Ta", "codopant": "P", "share": 25}, "added_cations_1e14_per_cm2": {"P": 1.81, "Ta": 5.44}, "method": "Learned potentials made this structure. NEP89 quenched the two films, and PET-MAD relaxed them, and then, with every mass set to 25 u, melted the middle of the stack at 5000 K, held it at 3200 K for 4.5 ps, cooled it to 1400 K in 9 ps and then to 100 K, and relaxed it. r²SCAN at 500 eV (PAW, Γ point, dipole correction) then relaxed it for up to 12 steps, towards 0.12 eV/Å. Atoms tagged 0 stayed where the potentials put them, and those tagged 2 moved as one body. The undoped stacks' and crystalline oxides' values were calculated beforehand in the DFT code, with the same PAW files. A threshold shift is the vacuum step of a blank, which is the same stack with a layer of HfO₂, less this stack's. In trials with P alone, no chain of bonds joined the silica to the hafnia in 3 of 16 cells. The shift of such a cell is that of two separate faces with the oxide between them, and not of a bonded gate stack.", "check_against_measurements": "This method missed its check: for six elements, differences between mean shifts were 0.32 V off, where 0.25 was allowed and predicting no change gives 0.44. That supports a large change's direction, and not its size. The other quantities are unchecked.", "limits": "There is no silicon channel, gate metal or fixed charge, and the layer was put at the interface by hand. The potentials have no explicit long-range electrostatics. PET-MAD's energies favour large dipoles more than r²SCAN's do, so it probably exaggerates differences between layers. The slab's free faces can set its gap. The melt's height is fixed by an assumed volume for each oxide, which the added thickness mostly repeats.", "note": "This is one small glass. Its step scatters from glass to glass by 0.6 to 1.2 V, depending on the layer, so only the mean of many is a prediction. A state's shares are as the DFT code divides it among the atoms, and another division would give other shares.", "zero_of_the_shifts": "The blank only adds HfO₂ to HfO₂, which should shift nothing, yet its vacuum step lies 0.26 ± 0.05 V from that of the stack with no layer, for an unknown cause. So the zero of these shifts is unsure by about that much, and those from the blank were mostly more negative than the measured ones. This layer's mean shift is negative from the blank and positive from the stack with no layer, so the calculation doesn't show which way it moves a threshold.", "threshold_shift_of_all_cells_V": {"mean": -0.209, "standard_error": 0.077, "cells": 125, "mean_from_the_stack_with_no_layer": 0.042}, "r2SCAN": {"vacuum_step_hafnia_less_silica_eV": -2.18, "slab_gap_eV": 2.332, "highest_filled_state_shares": {"O": 0.95, "Si": 0.05, "Hf": 0.0, "Ta": 0.0, "P": 0.0}, "lowest_empty_state_shares": {"O": 0.34, "Si": 0.0, "Hf": 0.11, "Ta": 0.55, "P": 0.0}, "threshold_shift_V": 0.904, "largest_force_left_eV_per_angstrom": 0.094, "dopants": {"P": {"effective_coordination_number": 3.94, "oxygen_bond_angstrom": 1.545, "share_of_its_oxygens_on_Si": 0.12, "share_of_its_oxygens_on_Hf": 0.62}, "Ta": {"effective_coordination_number": 4.71, "oxygen_bond_angstrom": 1.912, "share_of_its_oxygens_on_Si": 0.12, "share_of_its_oxygens_on_Hf": 0.6}}, "Si_O_Si_bridges": 46, "oxygens_on_one_Si": 5, "O_O_bonds": 0}, "structure_from_the_learned_potentials": {"cell_angstrom": [10.5, 10.5, 30.0], "elements": "O O O O O O Si O Si Si Si O O O O O Si Si Si O O O O O O Si Si Si O O O Si O O O O Si O O O O Si O O O O Si Si O O Si Si O O Si O O O O O Si Si Si Si O O O Si O O O Si O O Hf O O Hf Hf Hf O O O Hf O O O O Hf O O O Hf O O Hf O O O O Hf O Hf O O Hf O O O O O O Hf Hf Hf O Hf Hf O O O Hf Hf O Hf O O O Hf O Hf O O O O O O O O Hf Hf O O Hf O O O O O O O O O Ta O Ta O P O Ta O O O O Ta O O O P Ta O Ta", "tags": "0100011001001011101011011001110111101000011011110111000011000001101010102222111211211221221221212221112212222111221111111222111212112121212222111111111111111111111111111111", "positions_angstrom": [[2.609, 7.785, 8.264], [7.424, 4.517, 11.631], [5.663, 5.964, 8.481], [4.306, 8.141, 6.316], [8.296, 1.01, 6.153], [5.248, 9.423, 13.356], [8.052, 0.499, 11.414], [8.242, 5.737, 7.476], [5.286, 4.387, 8.415], [10.321, 5.619, 12.799], [10.488, 8.053, 6.43], [6.395, 3.799, 7.406], [3.081, 3.089, 11.511], [2.153, 3.563, 5.696], [5.165, 3.966, 9.96], [1.182, 9.863, 9.465], [2.022, 4.309, 11.539], [8.825, 5.439, 5.99], [1.295, 8.27, 9.084], [3.838, 4.085, 7.753], [4.7, 9.736, 10.75], [2.83, 5.687, 11.809], [0.274, 1.742, 5.986], [8.144, 2.056, 11.927], [2.986, 0.093, 12.716], [6.728, 1.001, 6.483], [0.624, 3.317, 6.23], [4.118, 9.463, 12.157], [7.771, 6.462, 9.794], [9.504, 0.094, 10.808], [6.477, 1.127, 8.111], [5.539, 0.277, 9.4], [0.8, 4.285, 12.673], [6.913, 0.24, 10.346], [5.558, 2.587, 12.066], [6.797, 8.0, 7.5], [0.234, 3.538, 9.339], [1.538, 8.068, 5.912], [9.853, 0.628, 8.18], [2.889, 5.972, 6.241], [6.051, 10.086, 6.059], [2.062, 7.122, 11.911], [0.516, 2.034, 9.91], [4.785, 4.361, 5.336], [4.496, 1.504, 9.814], [1.304, 4.462, 10.11], [4.527, 2.745, 10.808], [0.032, 0.505, 9.618], [9.567, 6.902, 5.692], [9.212, 4.065, 9.665], [6.803, 9.383, 13.775], [8.467, 5.216, 10.562], [9.976, 4.324, 5.66], [4.895, 9.647, 8.381], [7.15, 6.618, 8.293], [6.222, 2.207, 5.499], [5.705, 6.152, 14.76], [1.364, 7.541, 10.522], [7.487, 4.775, 5.227], [0.604, 3.731, 7.784], [3.409, 4.463, 6.219], [5.507, 8.925, 7.062], [6.265, 3.812, 5.785], [7.04, 3.131, 12.374], [3.203, 8.129, 12.402], [0.049, 7.833, 8.082], [6.932, 3.314, 14.052], [2.859, 7.511, 6.681], [9.623, 5.937, 11.4], [9.984, 9.557, 6.081], [7.774, 10.211, 12.812], [9.77, 0.587, 6.574], [8.909, 3.65, 22.759], [1.916, 8.901, 22.766], [7.159, 10.315, 23.244], [3.659, 1.255, 24.773], [0.211, 4.793, 21.012], [2.77, 9.16, 17.445], [3.531, 6.356, 19.331], [5.411, 2.402, 24.347], [9.063, 5.456, 13.84], [3.612, 2.566, 20.575], [3.665, 8.946, 24.724], [10.46, 0.78, 19.362], [0.467, 4.54, 15.91], [1.912, 6.179, 22.956], [7.162, 6.506, 24.768], [3.574, 8.365, 19.188], [7.161, 5.065, 23.243], [1.912, 3.651, 22.762], [6.267, 1.913, 20.246], [5.414, 3.648, 22.76], [3.66, 10.314, 23.248], [7.49, 9.68, 20.852], [8.911, 8.899, 22.762], [7.446, 5.846, 18.349], [0.163, 6.506, 24.771], [5.41, 0.928, 22.959], [7.162, 1.256, 24.769], [1.922, 2.586, 17.086], [0.086, 6.5, 19.486], [8.673, 10.25, 18.727], [8.91, 2.403, 24.344], [3.662, 3.697, 24.718], [2.003, 9.592, 15.566], [1.913, 7.65, 24.348], [1.912, 0.929, 22.958], [0.161, 1.257, 24.771], [3.663, 6.504, 24.769], [3.604, 10.31, 21.016], [9.784, 5.935, 17.716], [3.707, 5.037, 21.009], [0.161, 10.316, 23.247], [3.662, 5.065, 23.242], [6.349, 9.054, 17.066], [4.896, 2.898, 18.442], [4.584, 0.913, 19.644], [7.485, 1.761, 18.529], [7.063, 4.552, 21.244], [3.972, 6.064, 17.391], [5.59, 5.668, 19.278], [5.412, 7.651, 24.344], [1.911, 2.402, 24.346], [0.16, 8.947, 24.722], [5.413, 3.834, 20.385], [9.563, 8.266, 19.877], [3.552, 0.561, 17.924], [8.911, 0.926, 22.956], [1.998, 9.154, 20.643], [5.41, 8.9, 22.76], [3.85, 2.393, 16.854], [7.286, 8.121, 18.865], [5.412, 6.177, 22.954], [1.967, 4.947, 19.144], [7.159, 8.948, 24.719], [1.362, 7.44, 17.66], [7.161, 3.699, 24.72], [1.366, 9.932, 18.789], [0.158, 3.698, 24.718], [0.161, 5.066, 23.244], [8.912, 7.651, 24.347], [8.912, 6.178, 22.957], [0.374, 10.342, 21.088], [8.813, 3.908, 20.657], [6.123, 0.211, 18.276], [7.234, 7.126, 16.654], [9.585, 7.292, 15.456], [4.539, 8.637, 16.633], [8.908, 2.006, 20.038], [8.697, 5.862, 19.904], [1.058, 2.382, 19.896], [0.993, 1.674, 14.662], [3.92, 1.2, 15.209], [2.442, 0.481, 14.44], [9.808, 1.853, 17.546], [7.74, 6.464, 14.872], [7.603, 4.677, 16.046], [7.622, 3.234, 15.444], [6.951, 2.298, 16.45], [2.039, 3.72, 20.637], [0.836, 6.892, 13.006], [9.047, 2.781, 15.161], [6.951, 9.774, 15.352], [7.584, 3.829, 18.779], [0.507, 6.438, 16.238], [3.961, 3.978, 15.572], [2.282, 6.462, 15.265], [7.402, 7.842, 13.697], [8.224, 9.056, 19.721], [4.033, 5.803, 15.591], [1.757, 7.184, 20.426], [0.289, 2.689, 16.145]]}, "structure_after_r2SCAN": {"cell_angstrom": [10.5, 10.5, 30.0], "elements": "O O O O O O Si O Si Si Si O O O O O Si Si Si O O O O O O Si Si Si O O O Si O O O O Si O O O O Si O O O O Si Si O O Si Si O O Si O O O O O Si Si Si Si O O O Si O O O Si O O Hf O O Hf Hf Hf O O O Hf O O O O Hf O O O Hf O O Hf O O O O Hf O Hf O O Hf O O O O O O Hf Hf Hf O Hf Hf O O O Hf Hf O Hf O O O Hf O Hf O O O O O O O O Hf Hf O O Hf O O O O O O O O O Ta O Ta O P O Ta O O O O Ta O O O P Ta O Ta", "tags": "0100011001001011101011011001110111101000011011110111000011000001101010102222111211211221221221212221112212222111221111111222111212112121212222111111111111111111111111111111", "positions_angstrom": [[2.609, 7.785, 8.264], [7.651, 4.648, 11.699], [5.663, 5.964, 8.481], [4.306, 8.141, 6.316], [8.296, 1.01, 6.153], [5.681, 9.179, 13.377], [8.282, 0.601, 11.313], [8.242, 5.737, 7.476], [5.286, 4.387, 8.415], [10.654, 5.672, 12.685], [10.488, 8.053, 6.43], [6.395, 3.799, 7.406], [3.327, 3.096, 11.576], [2.153, 3.563, 5.696], [5.3, 3.891, 9.937], [1.295, 9.896, 9.345], [2.298, 4.331, 11.432], [8.825, 5.439, 5.99], [1.315, 8.29, 9.061], [3.838, 4.085, 7.753], [5.227, 9.533, 10.741], [3.095, 5.732, 11.61], [0.274, 1.742, 5.986], [8.403, 2.173, 11.771], [3.639, 0.139, 12.645], [6.728, 1.001, 6.483], [0.624, 3.317, 6.23], [4.587, 9.349, 12.139], [7.837, 6.491, 9.784], [9.728, 0.092, 10.8], [6.477, 1.127, 8.111], [5.712, 0.212, 9.407], [1.077, 4.323, 12.548], [7.184, 0.317, 10.228], [5.832, 2.697, 12.153], [6.797, 8.0, 7.5], [0.372, 3.558, 9.347], [1.538, 8.068, 5.912], [9.853, 0.628, 8.18], [2.889, 5.972, 6.241], [6.051, 10.086, 6.059], [2.351, 7.167, 11.81], [0.654, 2.043, 9.865], [4.785, 4.361, 5.336], [4.69, 1.37, 10.047], [1.556, 4.427, 10.017], [4.774, 2.708, 10.895], [0.158, 0.53, 9.551], [9.567, 6.902, 5.692], [9.392, 4.143, 9.732], [7.258, 9.389, 13.708], [8.643, 5.326, 10.57], [9.976, 4.324, 5.66], [4.895, 9.647, 8.381], [7.15, 6.618, 8.293], [6.222, 2.207, 5.499], [6.386, 6.324, 14.665], [1.491, 7.637, 10.535], [7.487, 4.775, 5.227], [0.604, 3.731, 7.784], [3.409, 4.463, 6.219], [5.507, 8.925, 7.062], [6.265, 3.812, 5.785], [7.346, 3.214, 12.373], [3.502, 8.15, 12.322], [0.049, 7.833, 8.082], [7.465, 3.333, 14.061], [2.859, 7.511, 6.681], [9.832, 6.069, 11.371], [9.984, 9.557, 6.081], [7.977, 10.406, 12.74], [9.77, 0.587, 6.574], [9.882, 3.906, 22.654], [2.889, 9.157, 22.66], [8.132, 10.57, 23.139], [4.632, 1.511, 24.668], [1.164, 5.016, 20.913], [3.555, 9.333, 17.33], [4.452, 6.565, 19.259], [6.384, 2.658, 24.242], [9.518, 5.479, 13.829], [4.546, 2.794, 20.567], [4.638, 9.202, 24.619], [11.378, 1.024, 19.283], [1.221, 4.725, 15.732], [2.885, 6.435, 22.851], [8.135, 6.761, 24.663], [4.433, 8.568, 19.077], [8.134, 5.32, 23.138], [2.885, 3.907, 22.656], [7.148, 2.129, 20.089], [6.387, 3.904, 22.655], [4.633, 10.57, 23.142], [8.436, 9.912, 20.749], [9.884, 9.154, 22.657], [8.346, 5.984, 18.254], [1.135, 6.761, 24.665], [6.382, 1.183, 22.853], [8.134, 1.512, 24.664], [2.624, 2.704, 16.942], [0.99, 6.732, 19.335], [9.595, 10.454, 18.617], [9.883, 2.658, 24.239], [4.635, 3.952, 24.613], [2.764, 9.823, 15.504], [2.886, 7.906, 24.243], [2.884, 1.184, 22.852], [1.133, 1.512, 24.666], [4.636, 6.759, 24.664], [4.528, 10.538, 20.892], [10.586, 6.062, 17.597], [4.637, 5.274, 20.935], [1.134, 10.571, 23.142], [4.634, 5.32, 23.137], [7.102, 9.194, 17.029], [5.59, 3.109, 18.348], [5.453, 1.16, 19.493], [8.419, 1.903, 18.428], [8.015, 4.748, 21.138], [4.757, 6.269, 17.31], [6.491, 5.859, 19.179], [6.385, 7.907, 24.239], [2.884, 2.657, 24.241], [1.133, 9.203, 24.617], [6.347, 4.038, 20.297], [10.48, 8.478, 19.773], [4.398, 0.733, 17.783], [9.884, 1.182, 22.851], [2.92, 9.379, 20.544], [6.382, 9.155, 22.654], [4.567, 2.58, 16.747], [8.204, 8.332, 18.773], [6.385, 6.432, 22.849], [2.921, 5.154, 19.045], [8.132, 9.203, 24.614], [2.069, 7.638, 17.541], [8.134, 3.954, 24.615], [2.241, 10.145, 18.697], [1.131, 3.954, 24.612], [1.134, 5.322, 23.138], [9.885, 7.907, 24.242], [9.885, 6.434, 22.851], [1.31, 10.596, 20.994], [9.763, 4.115, 20.559], [6.988, 0.385, 18.193], [7.935, 7.258, 16.615], [10.234, 7.423, 15.352], [5.31, 8.761, 16.549], [9.823, 2.203, 19.979], [9.624, 6.048, 19.795], [1.995, 2.61, 19.799], [1.653, 1.845, 14.514], [4.638, 1.438, 15.058], [3.147, 0.689, 14.335], [10.547, 2.081, 17.451], [8.35, 6.625, 14.806], [8.21, 4.801, 15.987], [8.279, 3.364, 15.381], [7.713, 2.407, 16.432], [2.983, 3.952, 20.555], [1.202, 6.892, 12.975], [9.713, 2.97, 15.053], [7.536, 9.826, 15.254], [8.466, 3.99, 18.7], [1.211, 6.627, 16.079], [4.607, 4.201, 15.494], [2.999, 6.717, 15.17], [8.079, 7.964, 13.561], [9.143, 9.268, 19.612], [4.723, 6.018, 15.511], [2.632, 7.411, 20.318], [0.992, 2.875, 15.986]]}, "run_times": ["melt and quench of 2 cells with the learned potential PET-MAD, 64 runs (172 atoms): 3,131 to 8,071 s each on 4 vCPUs (AMD EPYC).", "r²SCAN relaxation, 128 runs (172 atoms): 114 to 1,486 s each on 16 vCPUs (AMD EPYC, Intel Xeon).", "HSE06 single point, 4 runs (172 atoms): 612 to 1,026 s each on 16 vCPUs (AMD EPYC, Intel Xeon)."]}